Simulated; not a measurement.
{"series": "The residual resistivity of ScAl (CsCl type) with defects, about 6 for each 100 of all the crystal's sites", "what_changes": "the defect", "about": "These values are gathered from the members' own records, and the series may have further members that aren't given here. A pair of members is compared in the methods that have both. The methods disagree on it if two put it in opposite orders, each by more than any stated margin, and it's otherwise too close to tell if one is within that margin. Signs are counted likewise. A percentage is null where the mean size is within the margin. Agreement between methods doesn't show that they're right.", "quantities": [{"quantity": "the residual resistivity, in µΩ·cm", "methods_and_checks": ["The Kubo–Greenwood formula on plane-wave DFT in VASP, with our own extrapolation from an added scattering rate η to none, in three random supercells of about 200 sites, with their atoms at rest after relaxations by a learned potential and then PBEsol. The cells' scatter leaves a value unsure by several per cent or more, in all the methods alike, so close members' order is unsure. We didn't calculate whether a crystal would hold so much disorder. We compared about 680 of our results with about 3 defects for each 100 sites, in PBEsol, with the dilute limit by another method and program, which they needn't match exactly. In hosts with ample carriers, about 530 defects with no spin gave a median of 0.99 times that limit, with four fifths between 0.78 and 1.22 times, and all between 0.3 and 2.5. Another 70 weak scatterers, whose limit is under 5 µΩ·cm, gave 0.8 to 2.3 times, and 34 that were run with spin 0.2 to 1.9. In semimetals and other hosts with few carriers, 46 gave 0.1 to 3.3 times. That leaves out the cases that we call unresolved and ten whose guests lay in another place, and no larger amount was compared. The functionals share these errors, so their spread is no bound on them. This method narrowly passed its lab check on crystals. r²SCAN (or PBEsol, for three with moments) was off by a factor of 1.32 on average, where our limit for passing is 1.35, against the measured residual resistivities of 21 crystals with 2 to 26% of vacancies or solutes. It gave 0.6 to 1.3 times the measured value, but 3.5 times for one nitride whose perfect crystal is unstable. It put in the right order all ten pairs that differ only in amount, and whose measured values differ by over 20%. None had interstitials or exchanged atoms, and none was of NiAl, TiN, Ru, Mo, Rh or Ir."], "members": [{"member": "Al on sites of Sc", "note": "In the relaxation up to 19 of a cell's atoms on sites moved by over 0.6 Å, so many of its defects may have changed their form, and the name says only how they began. A cell changed its shape by 8%, which a film's surroundings might not allow. So it may no longer have the named structure.", "r²SCAN": 112.0, "PBEsol": 117.0, "LDA": 121.0}, {"member": "Sc on sites of Al", "note": "Its moments began parallel, and its electrons' spins never flip. Unaligned moments or spin–orbit coupling could raise the value. r²SCAN tends to overestimate metals' moments.", "PBEsol": 136.0, "r²SCAN": 128.0, "LDA": 143.0}, {"member": "vacancies on sites of Al", "r²SCAN": 114.0, "PBEsol": 119.0, "LDA": 123.0}, {"member": "vacancies on sites of Sc", "r²SCAN": 98.8, "PBEsol": 100.0, "LDA": 104.0}], "agreement": {"margin": 2.0, "all methods": {"on_each_member's_sign": {"agree": 4, "disagree": 0}, "on_each_pair's_order": {"agree": 5, "disagree": 0, "too_close_to_tell": 1}}, "PBEsol against r²SCAN": {"on_each_member's_sign": {"agree": 4, "disagree": 0}, "on_each_pair's_order": {"agree": 5, "disagree": 0, "too_close_to_tell": 1}, "mean_difference": 4.8, "mean_absolute_difference_as_percent_of_the_mean_size": 4.2, "mean_absolute_difference_in_changes_between_members_as_percent_of_their_mean_size": 22.8}, "LDA against r²SCAN": {"on_each_member's_sign": {"agree": 4, "disagree": 0}, "on_each_pair's_order": {"agree": 5, "disagree": 0, "too_close_to_tell": 1}, "mean_difference": 9.55, "mean_absolute_difference_as_percent_of_the_mean_size": 8.4, "mean_absolute_difference_in_changes_between_members_as_percent_of_their_mean_size": 32.8}}}]}